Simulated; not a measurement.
{"material": "amorphous SiO₂/largely crystalline HfO₂ with an oxide layer of 50% W and 50% Yb, at 10.9×10¹⁴ cations/cm²", "family": "thinner and thicker dipole layers between amorphous silica and largely crystalline hafnia", "design": {"dopant": "Yb", "codopant": "W", "share": 50, "cations": 12}, "added_cations_1e14_per_cm2": {"W": 5.44, "Yb": 5.44}, "method": "Learned potentials made this structure. NEP89 quenched the two films, and PET-MAD relaxed them, and then, with every mass set to 25 u, melted the middle of the stack at 5000 K, held it at 3200 K for 4.5 ps, cooled it to 1400 K in 9 ps and then to 100 K, and relaxed it. r²SCAN in VASP at 420 eV (PAW, Γ point, dipole correction) then relaxed it for up to 12 steps, towards 0.12 eV/Å. Atoms tagged 0 stayed where the potentials put them, and those tagged 2 moved as one body. A threshold shift is the vacuum step of a blank, which is the same stack with a layer of HfO₂, less this stack's. The learned potential is poor for open 4f shells, so it melted Lu in place of Yb, and only the DFT relaxation tells the two apart. There Yb is trivalent, with its 4f electrons held in the core, so their levels are left out of the gap. Our DFT code has no PAW file of Eu, Gd or Yb with 4f in the core, so VASP calculated these cells. The undoped ones are our DFT code's. The blank's layer has as many cations as this one. What HSE06 adds to the blank is taken from a blank with eight. No cell was tested for whether bonds still join the silica to the hafnia.", "check_against_measurements": "At this dose the method failed its check. With La, Al and Y, mean shifts from the blank were 0.37 V off, where predicting no shift gives 0.29, though the three came out in the measured order. From the stack with no layer, which wasn't the check's zero, they were 0.20 V off. The measured values were interpolated or scaled from other doses, and the other elements and quantities are unchecked at this one. No measured shift was compared for W. No measured shift was compared for Yb.", "limits": "There is no silicon channel, gate metal or fixed charge, and the layer was put at the interface by hand. The potentials have no explicit long-range electrostatics. PET-MAD's energies favour large dipoles more than r²SCAN's do, so it probably exaggerates differences between layers. The slab's free faces can set its gap. The melt's height is fixed by an assumed volume for each oxide, which the added thickness mostly repeats.", "note": "This is one small glass. Its step scatters from glass to glass by 0.6 to 1.2 V, depending on the layer, so only the mean of many is a prediction. A state's shares are of its weight inside VASP's PAW spheres, and another division would give other shares.", "zero_of_the_shifts": "The blank only adds HfO₂ to HfO₂, which should shift nothing, yet its vacuum step lies 0.41 ± 0.05 V from that of the stack with no layer, for an unknown cause. So the zero of these shifts is unsure by about that much, and those from the blank were mostly more negative than the measured ones. This layer's mean shift is negative from the blank and positive from the stack with no layer, so the calculation doesn't show which way it moves a threshold.", "threshold_shift_of_all_cells_V": {"mean": -0.281, "standard_error": 0.092, "cells": 128, "mean_from_the_stack_with_no_layer": 0.129}, "r2SCAN": {"vacuum_step_hafnia_less_silica_eV": -2.651, "slab_gap_eV": 2.641, "highest_filled_state_shares": {"O": 0.97, "Si": 0.01, "Hf": 0.0, "Yb": 0.02, "W": 0.0}, "lowest_empty_state_shares": {"O": 0.23, "Si": 0.0, "Hf": 0.1, "Yb": 0.0, "W": 0.67}, "threshold_shift_V": 0.76, "largest_force_left_eV_per_angstrom": 0.23, "dopants": {"W": {"effective_coordination_number": 4.27, "oxygen_bond_angstrom": 1.812, "share_of_its_oxygens_on_Si": 0.15, "share_of_its_oxygens_on_Hf": 0.38}, "Yb": {"effective_coordination_number": 4.74, "oxygen_bond_angstrom": 2.169, "share_of_its_oxygens_on_Si": 0.31, "share_of_its_oxygens_on_Hf": 0.31}}, "Si_O_Si_bridges": 42, "oxygens_on_one_Si": 12, "O_O_bonds": 0}, "structure_from_the_learned_potentials": {"cell_angstrom": [10.5, 10.5, 32.0], "elements": "O Si O O O O O O Si Si O O O Si O O O Si O O Si O O O Si Si O Si Si Si Si O O O O O O Si Si O Si O Si O O O O O Si Si O O O Si O O O Si O O Si O Si O O Si Si O O O O O Hf O O O Hf O O O O O O O O O Hf O Hf O O O O O O O Hf O O O O O Hf O Hf O O O Hf O Hf Hf Hf O O O Hf O Hf Hf O O O Hf Hf O Hf O Hf O O Hf O O O Hf O Hf Hf Hf O Hf O O O Yb W W O O O W O O O O W O O O O Yb Yb Yb O O O W O O O O O O Yb O O W Yb O O O O", "tags": "110000110001111101010001101100011000100010010101110001001001010101101000212111222211222212122122111221111212222212121111211221222122111112122111111111111111111111111111111111111111111", "positions_angstrom": [[7.781, 4.42, 11.69], [0.778, 1.208, 9.542], [7.84, 9.416, 5.867], [8.157, 5.403, 7.656], [1.144, 0.239, 6.113], [3.814, 4.537, 5.854], [7.439, 10.184, 14.833], [7.782, 1.809, 11.543], [5.002, 1.686, 6.389], [2.759, 5.348, 6.817], [5.724, 2.92, 5.643], [5.644, 2.78, 11.197], [3.849, 10.371, 9.077], [6.208, 1.272, 11.649], [5.026, 8.765, 14.561], [10.292, 8.914, 15.007], [7.448, 3.324, 9.164], [9.138, 5.286, 11.44], [1.737, 1.59, 8.235], [3.049, 7.21, 10.989], [8.158, 5.497, 6.028], [0.932, 2.723, 5.915], [3.029, 6.828, 6.235], [9.357, 5.188, 9.847], [9.632, 8.217, 11.85], [9.995, 9.21, 8.919], [9.992, 8.406, 10.294], [1.216, 3.735, 11.408], [6.322, 9.556, 6.433], [4.019, 7.942, 6.851], [8.679, 4.283, 8.706], [4.925, 5.522, 10.273], [8.854, 6.774, 11.971], [1.177, 5.092, 6.715], [6.14, 9.698, 8.051], [0.122, 8.522, 5.87], [2.047, 3.233, 12.736], [4.744, 5.787, 8.713], [5.435, 4.437, 6.098], [9.903, 0.354, 8.968], [3.492, 5.703, 11.139], [5.652, 0.36, 5.772], [0.051, 3.935, 6.493], [3.947, 5.142, 12.606], [9.838, 3.474, 7.888], [5.977, 0.346, 10.362], [8.956, 8.503, 7.906], [1.363, 0.166, 10.593], [0.615, 7.744, 14.273], [7.187, 3.194, 10.814], [4.578, 7.365, 8.287], [5.369, 8.294, 6.019], [9.338, 4.465, 5.539], [6.351, 0.88, 14.66], [8.583, 6.984, 5.628], [2.973, 9.179, 6.76], [0.578, 2.614, 10.41], [1.333, 9.26, 6.717], [5.412, 1.902, 7.934], [2.257, 4.717, 10.68], [9.041, 8.372, 6.284], [3.379, 9.65, 12.378], [1.845, 1.586, 6.616], [9.614, 3.896, 14.579], [5.596, 4.886, 7.66], [3.262, 4.026, 13.551], [5.322, 0.401, 8.853], [3.397, 1.702, 6.206], [0.177, 6.263, 14.71], [3.217, 5.222, 8.399], [0.969, 8.95, 8.274], [6.674, 5.241, 5.399], [6.351, 7.752, 26.175], [1.498, 1.376, 21.075], [10.307, 6.014, 26.548], [2.899, 0.209, 14.984], [8.201, 8.292, 18.408], [3.169, 7.233, 20.865], [2.249, 9.51, 26.595], [5.054, 9.501, 26.544], [2.568, 4.255, 24.771], [10.348, 4.266, 24.585], [6.057, 6.326, 22.087], [4.924, 6.01, 18.795], [2.25, 6.004, 26.589], [7.824, 0.756, 24.784], [6.35, 0.753, 26.171], [7.496, 9.506, 26.601], [10.315, 4.356, 22.418], [10.355, 0.757, 24.588], [6.684, 8.997, 17.257], [10.3, 2.517, 26.539], [2.574, 0.755, 24.78], [0.948, 6.28, 22.013], [5.105, 7.747, 24.586], [7.826, 7.76, 24.79], [1.71, 7.454, 19.069], [2.063, 9.338, 19.147], [0.947, 9.335, 22.009], [5.097, 4.252, 24.579], [2.244, 2.509, 26.59], [6.95, 3.947, 21.545], [4.97, 0.595, 22.362], [9.114, 9.611, 23.029], [2.616, 0.631, 19.574], [10.356, 7.771, 24.595], [6.881, 1.911, 19.137], [7.82, 4.261, 24.778], [3.688, 6.004, 25.062], [7.491, 2.506, 26.59], [8.938, 6.01, 25.074], [1.1, 4.258, 26.168], [5.229, 4.287, 22.466], [5.103, 0.748, 24.584], [9.26, 4.465, 20.636], [5.053, 5.997, 26.54], [4.579, 7.778, 22.382], [1.82, 5.376, 19.601], [10.299, 7.877, 22.497], [7.802, 5.95, 21.189], [5.049, 2.505, 26.537], [9.044, 5.937, 22.941], [6.063, 9.162, 22.284], [1.106, 7.76, 26.178], [1.101, 0.759, 26.173], [3.721, 5.878, 22.948], [3.69, 9.505, 25.067], [7.496, 6.003, 26.599], [8.934, 2.51, 25.065], [9.576, 1.397, 16.018], [10.306, 9.518, 26.559], [3.684, 2.506, 25.06], [4.327, 2.491, 22.872], [9.216, 0.7, 20.862], [3.713, 9.513, 22.985], [8.029, 2.418, 20.558], [10.28, 7.283, 18.775], [6.346, 4.254, 26.167], [0.14, 0.672, 22.295], [8.942, 9.51, 25.079], [2.574, 7.758, 24.783], [7.755, 9.783, 21.453], [9.52, 2.54, 22.792], [4.07, 4.406, 20.846], [0.535, 7.975, 12.659], [3.465, 2.048, 16.15], [0.806, 4.498, 15.327], [9.982, 1.184, 17.733], [2.444, 5.032, 14.666], [3.751, 4.071, 17.101], [2.639, 6.91, 17.398], [4.128, 5.801, 17.294], [5.462, 1.029, 15.979], [9.38, 2.548, 18.726], [7.895, 4.123, 16.807], [5.248, 6.422, 16.061], [7.867, 3.968, 15.065], [8.867, 9.456, 12.473], [7.164, 2.369, 14.514], [8.366, 7.001, 16.831], [1.398, 2.831, 15.494], [9.202, 5.442, 18.126], [6.82, 7.823, 15.558], [9.361, 0.015, 14.181], [8.736, 7.876, 21.188], [3.845, 1.157, 18.081], [4.374, 0.328, 20.501], [3.413, 9.284, 14.088], [5.761, 0.744, 13.113], [1.24, 1.247, 17.938], [2.237, 7.953, 14.557], [7.685, 6.43, 19.293], [10.462, 4.587, 12.059], [4.17, 3.051, 14.386], [5.809, 0.339, 18.301], [0.513, 4.85, 17.017], [1.736, 3.951, 22.055], [2.572, 5.363, 21.21], [2.748, 9.18, 10.327], [7.191, 5.444, 14.464], [9.382, 10.056, 18.158], [6.852, 1.145, 21.828], [7.064, 9.474, 19.651]]}, "structure_after_r2SCAN": {"cell_angstrom": [10.5, 10.5, 32.0], "elements": "O Si O O O O O O Si Si O O O Si O O O Si O O Si O O O Si Si O Si Si Si Si O O O O O O Si Si O Si O Si O O O O O Si Si O O O Si O O O Si O O Si O Si O O Si Si O O O O O Hf O O O Hf O O O O O O O O O Hf O Hf O O O O O O O Hf O O O O O Hf O Hf O O O Hf O Hf Hf Hf O O O Hf O Hf Hf O O O Hf Hf O Hf O Hf O O Hf O O O Hf O Hf Hf Hf O Hf O O O Yb W W O O O W O O O O W O O O O Yb Yb Yb O O O W O O O O O O Yb O O W Yb O O O O", "tags": "110000110001111101010001101100011000100010010101110001001001010101101000212111222211222212122122111221111212222212121111211221222122111112122111111111111111111111111111111111111111111", "positions_angstrom": [[7.818, 4.354, 11.713], [0.79, 1.188, 9.538], [7.84, 9.416, 5.867], [8.157, 5.403, 7.656], [1.144, 0.239, 6.113], [3.814, 4.537, 5.854], [7.452, 10.155, 14.803], [7.765, 1.75, 11.511], [5.002, 1.686, 6.389], [2.759, 5.348, 6.817], [5.724, 2.92, 5.643], [5.642, 2.764, 11.211], [3.826, 10.371, 9.024], [6.181, 1.239, 11.634], [5.09, 8.63, 14.435], [10.373, 8.895, 14.98], [7.448, 3.324, 9.164], [9.15, 5.254, 11.44], [1.737, 1.59, 8.235], [3.02, 7.148, 10.974], [8.158, 5.497, 6.028], [0.932, 2.723, 5.915], [3.029, 6.828, 6.235], [9.357, 5.179, 9.849], [9.63, 8.172, 11.839], [9.995, 9.21, 8.919], [9.981, 8.397, 10.289], [1.237, 3.702, 11.419], [6.322, 9.556, 6.433], [4.019, 7.942, 6.851], [8.679, 4.283, 8.706], [4.94, 5.51, 10.274], [8.841, 6.738, 11.97], [1.177, 5.092, 6.715], [6.14, 9.698, 8.051], [0.122, 8.522, 5.87], [2.024, 3.233, 12.791], [4.744, 5.787, 8.713], [5.435, 4.437, 6.098], [9.903, 0.354, 8.968], [3.51, 5.657, 11.142], [5.652, 0.36, 5.772], [0.051, 3.935, 6.493], [3.936, 5.134, 12.633], [9.838, 3.474, 7.888], [5.921, 0.322, 10.356], [8.956, 8.503, 7.906], [1.398, 0.116, 10.549], [0.656, 7.698, 14.242], [7.188, 3.161, 10.81], [4.578, 7.365, 8.287], [5.369, 8.294, 6.019], [9.338, 4.465, 5.539], [6.343, 0.812, 14.623], [8.583, 6.984, 5.628], [2.973, 9.179, 6.76], [0.586, 2.565, 10.451], [1.333, 9.26, 6.717], [5.412, 1.902, 7.934], [2.318, 4.623, 10.679], [9.041, 8.372, 6.284], [3.411, 9.55, 12.251], [1.845, 1.586, 6.616], [9.583, 3.84, 14.508], [5.596, 4.886, 7.66], [3.268, 4.012, 13.582], [5.305, 0.4, 8.834], [3.397, 1.702, 6.206], [0.215, 6.224, 14.711], [3.217, 5.222, 8.399], [0.969, 8.95, 8.274], [6.674, 5.241, 5.399], [5.914, 7.552, 26.11], [1.092, 1.137, 20.986], [9.871, 5.814, 26.483], [2.951, 0.131, 14.848], [8.007, 8.115, 18.374], [2.735, 7.042, 20.815], [1.812, 9.31, 26.53], [4.617, 9.301, 26.48], [2.131, 4.055, 24.706], [9.912, 4.066, 24.52], [5.608, 6.127, 22.011], [4.753, 5.818, 18.926], [1.813, 5.804, 26.524], [7.387, 0.556, 24.719], [5.913, 0.553, 26.106], [7.059, 9.306, 26.536], [9.851, 4.164, 22.392], [9.918, 0.557, 24.523], [6.588, 8.828, 17.136], [9.863, 2.317, 26.474], [2.137, 0.555, 24.715], [0.532, 6.062, 22.13], [4.668, 7.547, 24.521], [7.39, 7.56, 24.725], [1.485, 7.331, 19.042], [1.812, 9.203, 19.057], [0.494, 9.116, 21.951], [4.66, 4.052, 24.514], [1.807, 2.309, 26.525], [6.49, 3.763, 21.45], [4.578, 0.407, 22.328], [8.667, 9.395, 22.976], [2.331, 0.497, 19.469], [9.92, 7.571, 24.53], [6.549, 1.696, 19.105], [7.384, 4.061, 24.713], [3.251, 5.804, 24.997], [7.054, 2.306, 26.525], [8.502, 5.81, 25.009], [0.663, 4.058, 26.103], [4.782, 4.098, 22.388], [4.666, 0.548, 24.518], [8.844, 4.307, 20.625], [4.616, 5.797, 26.475], [4.163, 7.586, 22.335], [1.286, 5.224, 19.612], [9.841, 7.677, 22.444], [7.357, 5.759, 21.1], [4.612, 2.305, 26.472], [8.569, 5.746, 22.887], [5.632, 8.956, 22.188], [0.669, 7.56, 26.113], [0.664, 0.559, 26.108], [3.282, 5.678, 22.902], [3.253, 9.305, 25.002], [7.059, 5.803, 26.534], [8.497, 2.31, 25.0], [9.386, 1.38, 16.044], [9.869, 9.318, 26.494], [3.248, 2.306, 24.995], [3.909, 2.303, 22.83], [8.802, 0.494, 20.812], [3.307, 9.313, 22.942], [7.632, 2.23, 20.541], [10.04, 7.182, 18.838], [5.909, 4.054, 26.102], [-0.253, 0.464, 22.192], [8.506, 9.31, 25.014], [2.138, 7.558, 24.718], [7.333, 9.592, 21.386], [9.067, 2.347, 22.727], [3.582, 4.202, 20.804], [0.537, 7.908, 12.63], [3.419, 1.94, 16.069], [0.769, 4.425, 15.302], [9.706, 1.104, 17.771], [2.464, 4.966, 14.741], [3.693, 3.882, 17.156], [2.514, 6.697, 17.47], [4.037, 5.627, 17.365], [5.426, 0.921, 15.937], [9.044, 2.444, 18.78], [7.821, 4.028, 16.757], [5.203, 6.29, 16.178], [7.83, 3.917, 15.006], [8.868, 9.397, 12.495], [7.109, 2.318, 14.47], [8.294, 6.838, 16.832], [1.366, 2.748, 15.497], [9.08, 5.258, 18.192], [6.77, 7.599, 15.484], [9.365, -0.019, 14.174], [8.293, 7.675, 21.144], [3.608, 0.849, 17.95], [3.974, 0.214, 20.508], [3.472, 9.186, 13.965], [5.727, 0.68, 13.09], [0.967, 1.235, 17.99], [2.287, 7.876, 14.484], [7.453, 6.242, 19.214], [10.496, 4.588, 12.044], [4.187, 3.013, 14.382], [5.608, 0.112, 18.113], [0.358, 4.75, 16.988], [1.246, 3.702, 21.987], [2.078, 5.161, 21.21], [2.736, 9.095, 10.199], [7.146, 5.414, 14.425], [9.128, 9.946, 18.142], [6.456, 0.942, 21.801], [6.747, 9.269, 19.563]]}, "run_times": ["melt and quench of 2 cells with the learned potential PET-MAD, 64 runs (183 atoms): 2,363 to 5,221 s each on 4 vCPUs (AMD EPYC, Intel Xeon).", "r²SCAN relaxation in VASP, 128 runs (183 atoms): 1,918 to 6,652 s each on 16 vCPUs (AMD EPYC, Intel Xeon).", "HSE06 single point in VASP, 4 runs (183 atoms): 1,917 to 3,871 s each on 16 vCPUs (AMD EPYC)."]}